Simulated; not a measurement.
{"formula": "NaLa2(CO3)3F", "space_group": "P-6m2", "property": "refractive index and optical absorption", "method": {"name": "r²SCAN by independent particles, moved to HSE06's gap, without excitons, local fields, phonons or spin–orbit coupling", "program": "dft", "known_error": "In our tests on 54 crystals with direct gaps over 1.2 eV, it missed the refractive index measured below the gap by 3% on average, while Abbe numbers were about a quarter too high, and absorption near the edge was often only half the measured."}, "notes": ["Local fields, which are strong in a molecule or a molecular ion, would lower the index most along its bonds, and can halve the birefringence, though they hardly changed a carbonate's. r²SCAN misplaces the f levels of La, so the transitions from or to them are unreliable.", "The onsets share the error of HSE06's gap. In our tests on 19 crystals other than halides to which it gave over 6 eV, HSE06 missed the measured gap, mostly an edge of absorption, by 0.65 eV on average, and was usually too narrow.", "The remaining notes are on the crystal's structure and ground state.", "The gap in r²SCAN is typically 20 to 30% too narrow, by our tests."], "structure": {"cell": {"a": 5.099, "c": 8.657}, "sites": [["Na", "1a", 0, 0, 0], ["La", "2h", "1/3", "2/3", 0.2749], ["C", "1b", 0, 0, 0.5], ["C", "2i", "2/3", "1/3", 0.1938], ["O", "3k", 0.1456, 0.8544, 0.5], ["O", "6n", 0.8119, 0.1881, 0.1964], ["F", "1c", "1/3", "2/3", 0]], "relaxed_in": "r²SCAN", "starting_structure": "a calculated one from the Open Quantum Materials Database"}, "values": {"refractive_index_at_long_wavelengths": 1.69, "electronic_permittivity": 2.85, "refractive_index_at_589_nm": 1.7, "refractive_index_at_589_nm_by_polarisation": {"across c": 1.76, "along c": 1.59}, "birefringence_at_long_wavelengths": 0.155, "birefringence_at_589_nm": 0.162, "abbe_number": 64, "onset_of_direct_absorption_at_1_per_μm_eV": 6.4, "onset_above_band_gap_eV": 0.39, "onset_of_direct_absorption_at_10_per_μm_eV": 7.73, "direct_absorption_at_589_nm_per_μm": 0, "efficiency_of_an_ideal_solar_cell_0.5_μm_thick_by_direct_absorption_percent": 0.0}, "ground_state": {"method": "r²SCAN", "program": "dft", "energy_above_hull_meV_per_atom": 0, "magnetic_order": "none"}, "notes_on_the_results": {"notes": ["Every transition is moved up by 1.74 eV, which makes the least direct gap 6.02 eV, as in HSE06. That is also its band gap.", "The transition across r²SCAN's least direct gap, at Γ, is forbidden or nearly so: its Kane energy 2|p|²/m is under 0.01 eV. The first transition at that point whose mean Kane energy is 1 eV or more lies 2.60 eV higher.", "Direct absorption that is under 1 per μm, but can still matter in a thick piece, begins at the least direct gap of 6.02 eV.", "Some polarisation reaches 1 per μm at 6.38 eV, and at 6.56 eV all of them do, a spread of 0.18 eV. By axis, it is first reached at 6.38 eV across c and 6.56 eV along c.", "Up to 13 eV, the mean ε₂, smoothed, has peaks of 0.25 at 7.0 eV, 2.0 at 8.1 eV and 4.8 at 9.7 eV."]}, "run_times": {"this_property": ["HSE06 single point with band energies (16 atoms, 48 k-points, bands at 4 k-points): 56 s on 16 vCPUs (AMD EPYC).", "r²SCAN single point with independent-particle optics, 2 runs (16 atoms, 144 k-points): 49 s (1 k-point for the optics, 51 empty bands) and 19 min (69 empty bands) on 4 vCPUs (Intel Xeon).", "Together these used 96 vCPU-minutes."]}}